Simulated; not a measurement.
{"formula": "Zr2Cu2Ag", "space_group": "P4/mbm", "property": "plasma frequency and Fermi velocity", "method": {"name": "r²SCAN", "program": "The DFT code and BoltzTraP2 26.3.1", "known_error": "In our tests on 28 metals, its plasma frequencies missed the measured ones by 13% in the median and were mostly too high, most of all in the magnets Fe and FeSn, at 1.7 and 2.6 times the measured."}, "notes": ["BoltzTraP2 interpolated the bands from 315 irreducible k-points. The sums over the Fermi surface are at 300 K, without spin–orbit coupling. The plasma frequency is Drude's, unscreened. All electrons are taken to have one mean free path λ, which isn't calculated. Correlations that make electrons heavier are left out."], "values": {"plasma_frequency_eV": 3.29, "rms_fermi_velocity_1e5_m_per_s": 2.77, "resistivity_times_mean_free_path_1e-16_ohm_m2": 13.2, "lowest_plasma_frequency_eV": 2.75, "highest_plasma_frequency_eV": 4.15, "resistivity_times_mean_free_path_along_best_axis_1e-16_ohm_m2": 8.45, "resistivity_times_mean_free_path_along_worst_axis_1e-16_ohm_m2": 18.4}, "structure": {"cell": {"a": 7.051, "c": 3.487}, "sites": [["Zr", "4g", 0.1697, 0.6697, 0], ["Cu", "4h", 0.3744, 0.8744, 0.5], ["Ag", "2b", 0, 0, 0.5]], "relaxed_in": "r²SCAN", "starting_structure": "a calculated one from the Alexandria database"}, "ground_state": {"method": "r²SCAN", "program": "dft", "energy_above_hull_meV_per_atom": 44, "magnetic_order": "none"}, "notes_on_the_results": {"notes": ["The plasma frequency is 2.75 eV in the ab plane and 4.15 along c, with a root mean square of 3.29. On their own k-mesh, these sums have 0.94 states per eV and atom at the Fermi level.", "The resistivity times λ is 18.4 × 10⁻¹⁶ Ω m² in the ab plane and 8.45 along c, with a harmonic mean of 13.2."]}, "run_times": {"this_property": ["r²SCAN single point with band energies (10 atoms, 252 k-points, bands at 60 k-points): 17 s on 4 vCPUs (AMD EPYC).", "r²SCAN single point with band energies, 4 runs (10 atoms, 252 k-points): from 11 s (bands at 130 k-points) to 15 s (bands at 320 k-points) on 16 vCPUs (AMD EPYC), summing to 50 s.", "BoltzTraP2, band interpolation and Boltzmann transport, 3 runs (10 atoms, 7 bands): from 4 s (315 irreducible k-points) to 5 s (130 irreducible k-points) on 4 vCPUs (Intel Xeon), summing to 14 s.", "Together these used 15 vCPU-minutes."]}}